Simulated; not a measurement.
{"formula": "Ti6Ga2N", "space_group": "I4/mmm", "property": "relaxed structure and formation energy", "method": {"name": "r²SCAN", "program": "dft", "known_error": "On alloys and other crystals with few anions or none in our tests, it missed measured formation enthalpies by 0.05 eV per atom and volumes by 1.5% on average. Its competing phases and elements may have used any of our builds. Put on one zero, their energies agreed within 0.13 meV per atom in nine of ten, but about one magnetic run in fifty ended in another state."}, "notes": ["A learned potential took the relaxation's first steps, and DFT finished it. No distortion of lower symmetry was looked for, except any that an order of spins or orbitals brings, so the crystal may be unstable against one.", "The hull is built from a list of measured and predicted phases of these elements, in the same method. Most of those were relaxed by a learned potential and then loosely by DFT, which in a few left the potential's cell as it was.", "In our tests the cohesive energies of 22 transition metals missed by 0.4 eV per atom on average, and a compound carries its elements' errors in proportion.", "The states at the Fermi level are averaged over about 0.1 eV.", "A label such as Ti1 counts that element's sites, in the structure's order.", "The formation energy is relative to ω-Ti (lower in r²SCAN than its usual form), α-Ga and N₂ molecules.", "Our list of phases has no other structure of this formula, so none was compared."], "caution": "Some of these results are doubtful; see the notes after them.", "values": {"formation_energy_eV_per_atom": -0.745, "energy_above_hull_meV_per_atom": 62, "cohesive_energy_eV_per_atom": 5.03, "band_gap_eV": 0.0, "states_at_fermi_level_per_eV_per_atom": 0.65, "unenhanced_sommerfeld_coefficient_mJ_per_K2_per_mol_of_atoms": 1.54, "density_g_per_cm3": 5.49, "volume_Å3_per_atom": 14.81, "magnetic_order": "antiferromagnetic", "kind_of_order_is_decided_in_this_method": true, "net_moment_μB_per_formula_unit": 0.0, "dimensions_of_bonding": 3, "is_polar": false, "nearest_neighbours_Å": {"Ti–N": 2.07, "Ti–Ga": 2.83}, "neighbours": {"Ti1": "1 N at 2.07 Å, 8 Ti (4 at 2.74 and 4 at 2.93 Å) and 4 Ga at 2.95 Å", "Ti2": "1 N at 2.07 Å, 8 Ti (2 at 2.74, 4 at 2.93 and 2 at 2.96 Å) and 4 Ga at 2.83 Å", "Ga": "12 Ti (8 at 2.83 and 4 at 2.95 Å) [cuboctahedron]", "N": "6 Ti at 2.07 Å [NTi₆ octahedron]"}, "shortest_distances_of_other_pairs_Å": {"Ga–Ga": 3.83}, "lowest_mixture_of_other_formulas": [{"formula": "Ti3GaN", "space_group": "Cmcm", "share_of_atoms": 0.556, "formation_energy_eV_per_atom": -1.175, "structure_is_from": "OQMD"}, {"formula": "Ti3Ga", "space_group": "P6_3/mmc", "share_of_atoms": 0.444, "formation_energy_eV_per_atom": -0.346, "structure_is_from": "the Materials Project"}], "energy_above_that_mixture_meV_per_atom": 62}, "structure": {"cell": {"a": 5.896, "c": 7.666}, "sites": [["Ti", "4e", 0, 0, 0.2703], ["Ti", "8h", 0.2486, 0.2486, 0], ["Ga", "4d", 0, 0.5, 0.25], ["N", "2a", 0, 0, 0]], "relaxed_in": "r²SCAN", "before_relaxation": {"source": "a calculated one from the Alexandria database", "space_group": "I4/mmm", "cell": {"a": 5.825, "c": 7.964}, "sites": [["Ti", "4e", 0, 0, 0.2631], ["Ti", "8h", 0.2523, 0.2523, 0], ["Ga", "4d", 0, 0.5, 0.25], ["N", "2a", 0, 0, 0]]}}, "notes_on_the_results": {"notes": ["Only some starts reach its moments, and DFT often gives such a metal moments that the real one lacks, so this one's may not be real."]}, "run_times": {"relaxation_and_ground_state": ["The learned potential PET-MAD, first guess at the structure, which DFT may not use (9 atoms): 11 s on 4 vCPUs (AMD EPYC).", "r²SCAN single point, 17 runs (9 atoms): from 7 s (7×7×7 k-mesh, light settings) to 46 s (7×7×7 k-mesh, spin-polarised, light settings) on 4 vCPUs (AMD EPYC), summing to 6.5 min.", "r²SCAN single point, 12 runs (spin-polarised): from 9 s to 26 s (both of those: 18 atoms, 192 k-points, light settings) on 16 vCPUs (AMD EPYC), summing to 3.7 min.", "r²SCAN relaxation, 2 runs (spin-polarised): 16 s (9 atoms, 7×7×7 k-mesh, 7 steps) and 69 s (18 atoms, 360 k-points, 8 steps) on 16 vCPUs (AMD EPYC).", "r²SCAN relaxation (9 atoms, 7×7×7 k-mesh, 3 steps): 14 s on 4 vCPUs (AMD EPYC).", "r²SCAN single point with band energies (18 atoms, 360 k-points, bands at 90 k-points, spin-polarised): 32 s on 16 vCPUs (AMD EPYC).", "Together these used 2.0 vCPU-hours."]}}